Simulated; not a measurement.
{"formula": "CuInTiS4", "space_group": "Imma", "property": "Seebeck coefficient against doping and temperature", "of": {"carriers": "holes"}, "method": {"name": "Boltzmann equation at a constant relaxation time, on HSE06's bands with spin–orbit coupling, as our own script fitted them to its levels and r²SCAN's", "program": "The DFT code and BoltzTraP2 26.3.1", "known_error": "In our tests on five undoped semimetals at 300 K, it had the wrong sign in two, and missed the measured coefficients by 8 to 79 μV/K, while it gave another, Fe₂VAl, a false gap of about 1 eV. In later tests with the DFT code on ScAs and WSi₂, whose bands overlap by over 1 eV, it had the right signs, and missed their small coefficients by up to 7 μV/K. In our tests on 16 doped crystals with gaps under 1 eV in r²SCAN, it missed 66 measured coefficients by 20 μV/K in the median, and nine in ten by under 70."}, "notes": ["BoltzTraP2 interpolated the bands from 181 k-points that symmetry leaves distinct, and misses further points near the edges by about 3 meV.", "Each mass is that of one parabolic band with as many holes and the same conductivity or Seebeck coefficient. Those are of the holes alone, and count the undoped crystal's own among them.", "The values without an axis are for grains of all orientations side by side.", "While one sign of carrier conducts, the coefficient depends on how the relaxation time changes with energy, and not on its length. The second set of values has scattering in proportion to the density of states, which in doped crystals missed measurements by more, nearly always falling short, and sometimes had the wrong sign.", "Doping only moves the Fermi level in the static crystal's bands, which is crude at 10²¹ per cm³. Phonon drag and polarons are left out, and whether the crystal can be so doped or so heated isn't calculated.", "The remaining notes are on the crystal's structure and ground state.", "r²SCAN puts Cu's and Ag's filled d levels too high, so such a compound's gap is typically 0.6 to 1.1 eV too narrow, and can close."], "caution": "Some of these results are doubtful; see the notes after them.", "structure": {"cell": {"a": 7.103, "b": 7.314, "c": 10.467}, "sites": [["Cu", "4e", 0, 0.25, 0.6247], ["In", "4a", 0, 0, 0], ["Ti", "4c", 0.25, 0.25, 0.25], ["S", "8h", 0, 0.0166, 0.2562], ["S", "8i", 0.2483, 0.25, 0.4859]], "relaxed_in": "r²SCAN", "starting_structure": "a calculated one from the Alexandria database"}, "values": {"net_doping_per_cm3": [1e+18, 1e+19, 1e+20, 1e+21], "seebeck_coefficient_microvolt_per_K": {"300 K": [443, 252, 121, 78], "600 K": [561, 418, 248, 128], "900 K": [52, 402, 324, 163]}, "seebeck_coefficient_with_scattering_by_density_of_states_microvolt_per_K": {"300 K": [371, 178, 14, 21], "600 K": [396, 285, 105, 27], "900 K": [-158, 179, 178, 52]}, "seebeck_coefficient_by_axis_microvolt_per_K": {"a": {"300 K": [433, 240, 97, 71], "600 K": [540, 389, 219, 117], "900 K": [27, 374, 299, 148]}, "b": {"300 K": [509, 326, 214, 97], "600 K": [596, 515, 327, 149], "900 K": [-25, 408, 372, 182]}, "c": {"300 K": [458, 270, 147, 70], "600 K": [603, 438, 262, 129], "900 K": [275, 470, 336, 171]}}, "conductivity_over_relaxation_time_1e18_per_ohm_m_s": {"300 K": [0.064, 0.62, 4.5, 29], "600 K": [0.043, 0.4, 3.6, 27], "900 K": [0.21, 0.36, 2.9, 23]}, "conductivity_over_relaxation_time_by_axis_1e18_per_ohm_m_s": {"a": {"300 K": [0.15, 1.4, 9.2, 44], "600 K": [0.084, 0.77, 6.5, 40], "900 K": [0.36, 0.6, 4.7, 34]}, "b": {"300 K": [0.013, 0.13, 1.6, 24], "600 K": [0.021, 0.19, 2.0, 23], "900 K": [0.17, 0.25, 2.0, 20]}, "c": {"300 K": [0.032, 0.31, 2.7, 19], "600 K": [0.026, 0.24, 2.3, 18], "900 K": [0.099, 0.22, 1.9, 16]}}, "undoped_seebeck_coefficient_microvolt_per_K": {"300 K": 42, "600 K": -26, "900 K": -25}, "undoped_seebeck_coefficient_with_scattering_by_density_of_states_microvolt_per_K": {"300 K": -233, "600 K": -230, "900 K": -199}, "undoped_seebeck_coefficient_by_axis_microvolt_per_K": {"a": {"300 K": 262, "600 K": 15, "900 K": -49}, "b": {"300 K": -760, "600 K": -256, "900 K": -100}, "c": {"300 K": 178, "600 K": 202, "900 K": 207}}, "undoped_conductivity_over_relaxation_time_1e18_per_ohm_m_s": {"300 K": 2.1e-05, "600 K": 0.016, "900 K": 0.21}, "undoped_conductivity_over_relaxation_time_by_axis_1e18_per_ohm_m_s": {"a": {"300 K": 4e-05, "600 K": 0.029, "900 K": 0.36}, "b": {"300 K": 1.3e-05, "600 K": 0.012, "900 K": 0.18}, "c": {"300 K": 9.3e-06, "600 K": 0.0073, "900 K": 0.094}}, "undoped_carriers_of_each_sign_per_cm3": {"300 K": 160000000000000.0, "600 K": 1.8e+17, "900 K": 3e+18}, "fermi_level_below_the_valence_band_top_eV": {"300 K": [-0.07, -0.01, 0.08, 0.22], "600 K": [-0.22, -0.1, 0.03, 0.2], "900 K": [-0.32, -0.23, -0.05, 0.16]}, "conductivity_mass_in_electron_masses": {"300 K": [0.44, 0.45, 0.63, 0.96], "600 K": [0.69, 0.7, 0.79, 1.1], "900 K": [0.95, 0.95, 0.99, 1.2]}, "seebeck_mass_in_electron_masses": {"300 K": [0.67, 0.69, 0.98, 2.7], "600 K": [1.3, 1.3, 1.6, 2.5], "900 K": [1.8, 1.8, 1.9, 2.3]}, "highest_power_factor_over_relaxation_time_1e10_W_per_m_K2_s": {"300 K": 18, "600 K": 44, "900 K": 62}, "doping_at_that_power_factor_per_cm3": {"300 K": 1e+21, "600 K": 1e+21, "900 K": 1e+21}, "seebeck_coefficient_at_that_power_factor_microvolt_per_K": {"300 K": 78, "600 K": 128, "900 K": 163}, "with_a_coefficient_of_at_least_100_microvolt_per_K": {"highest_power_factor_over_relaxation_time_1e10_W_per_m_K2_s": {"300 K": 14}, "doping_at_that_power_factor_per_cm3": {"300 K": 4e+20}, "seebeck_coefficient_at_that_power_factor_microvolt_per_K": {"300 K": 100}}, "gap_of_these_bands_eV": 0.58}, "ground_state": {"method": "r²SCAN", "program": "dft", "energy_above_hull_meV_per_atom": 25, "magnetic_order": "none"}, "notes_on_the_results": {"notes": ["The bands are r²SCAN's, corrected by a fit to HSE06's own levels at 48 k-points. Near the edges the fit misses a point that is left out of it by about 6 meV, on average.", "The bands have a gap of 0.58 eV, against next to no gap or overlap in r²SCAN with spin–orbit coupling. HSE06 was made self-consistent on a thin k-mesh, which can widen a narrow gap by about 0.05 eV.", "Within 0.3 eV of their top, the valence bands have maxima at Γ (one valley), at a point near k = (0.06, 0, 0) (2 valleys, 0.10 eV lower), at a point near k = (0.25, 0, 0) (2 valleys, 0.21 eV lower) and at the zone-boundary point k = (0, 0, 1) (one valley, 0.28 eV lower). Here k is in the reciprocal axes of the conventional cell. Valleys with a barrier of under 15 meV between them count as one.", "If the real crystal has a gap, even HSE06 may leave it too narrow or closed, since the structure was relaxed without one, which can move the bonds that set it.", "The undoped crystal's own electrons and holes change the coefficient by 10 μV/K or more up to 10¹⁸ per cm³ at 600 K and up to 10¹⁹ at 900 K, and the second set's often at heavier doping and lower temperature too. Those values hang on the gap, and on giving electrons and holes the same relaxation time.", "The undoped values hang on the gap, and the coefficient above all on the assumption that electrons and holes have the same relaxation time. At 300 K the two sets disagree even in its sign, so the bands alone don't settle it. At 300 K they hold only for a perfect crystal, since a real one's defects can outnumber so few carriers. At 300 K the coefficient can be tens of μV/K off, since the sums count no state over 18 kT from the Fermi level.", "The highest power factor is sought among the dopings of 10¹⁷ to 10²¹ per cm³ that give the coefficient the carriers' own sign, and leave the Fermi level within 0.5 eV of the gap. At 300, 600 and 900 K it is still rising at one of those limits. At 300 K its coefficient is under 100 μV/K in size, so the carriers' own conduction of heat would leave a poor thermoelectric."]}, "run_times": {"this_property": ["r²SCAN+SOC single point with band energies, 6 runs (14 atoms, 192 k-points): from 15 s (bands at 30 k-points) to 60 s (bands at 89 k-points) on 16 vCPUs, summing to 3.5 min.", "Gaussian-process model of a hybrid's correction to the bands, 4 runs: 1 to 2 s each on 4 vCPUs (AMD EPYC), summing to 5 s.", "HSE06+SOC single point with band energies, 3 runs (14 atoms, 16 k-points, light settings): from 2.2 min to 2.7 min (both of those: bands at 12 k-points) on 16 vCPUs (Intel Xeon), summing to 7.6 min.", "BoltzTraP2, band interpolation and Boltzmann transport (14 atoms, 10 bands, 181 irreducible k-points): 3 s on 4 vCPUs (AMD EPYC).", "BoltzTraP2, band interpolation and search for valleys (14 atoms, 10 bands, 181 irreducible k-points): 2 s on 4 vCPUs (AMD EPYC).", "Together these used 3.0 vCPU-hours."]}}